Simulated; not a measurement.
{"formula": "TiAgZn4", "space_group": "P6/mmm", "property": "magnetic moments under pressure", "method": {"name": "r²SCAN, from cells of slightly less and more volume with the shape and atoms relaxed, at 0 K", "program": "dft", "known_error": "In our tests of r²SCAN on three strongly magnetic metals, the net moment's fall with pressure was within 12% of the measured one in two of them, but three times too small in YFe₂, and in 29 crystals whose d ln m/d ln V was 1 or more, another meta-GGA found no magnetic order in half, and typically differed by a factor of two in the rest."}, "caution": "The crystal's structure or ground state is in some doubt; see the notes after the results.", "values": {"log_moment_slope_with_log_volume": 5.42, "hydrostatic_bulk_modulus_GPa": 101}, "structure": {"cell": {"a": 4.25, "c": 5.802}, "sites": [["Ti", "1a", 0, 0, 0], ["Ag", "1b", 0, 0, 0.5], ["Zn", "4h", "1/3", "2/3", 0.2381]], "relaxed_in": "r²SCAN", "starting_structure": "a calculated one from the Alexandria database"}, "ground_state": {"method": "r²SCAN", "program": "dft", "energy_above_hull_meV_per_atom": 44, "magnetic_order": "ferromagnetic", "kind_of_order_is_decided_in_this_method": false}, "notes_on_the_results": {"notes": ["With 2% less and more volume (steps of 0.02 in ln V), and the shape and atoms relaxed, in the same magnetic order, the pressure changes by +2.12 and −1.91 GPa, which is a bulk modulus of 101 GPa. Each 1% of volume changes a by 0.28% and c by 0.44%.", "The integral of the spin density's size, which is 0.08 μB per atom, changes by −10.97% when squeezed and by +10.70% when stretched, so d ln m/d ln V is 5.42. The net moment changes by −0.045 and +0.043 μB per formula unit.", "The remaining notes are on the crystal's structure and ground state.", "The magnetic order is undecided, since the lowest states are too close to rank with confidence. DFT often gives a metal weak moments that the real one lacks, so this one's may not be real."]}, "run_times": {"this_property": ["r²SCAN relaxation in a fixed cell, 5 runs (6 atoms, 1,296 k-points, spin-polarised): from 7 s (1 step) to 27 s (3 steps) on 16 vCPUs, summing to 72 s."]}}